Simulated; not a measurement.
{"film": "amorphous In–Ga–Zn oxide (In:Ga:Zn = 2:1:1)", "defect": "an oxygen vacancy", "series": "Oxygen vacancies in amorphous In–Ga–Zn oxide (In:Ga:Zn = 2:1:1), from site to site", "method": "Plane-wave PAW DFT in our DFT code, at the one k-point (¼, ¼, ¼) and at the film's own fixed lattice. r²SCAN found the structures, with the middle of a smooth cutoff at 330 eV in the searches and then at 540 eV. HSE06, DD-PBE0 and HISS are single points at those structures, at 510 eV. DD-PBE0 has 1/ε∞ = 0.267 of exact exchange, by the film's calculated ε∞, and HISS is a double range-separated hybrid. An even number of electrons was relaxed without spin, and then tested for a lower magnetic state in r²SCAN, but in the hybrids only at saddles with a narrow gap. \"HSE06, relaxed\" is no single point, but has each structure converged again in HSE06. At each charge DFT relaxed starting structures about the site, and for a full shell that stayed there a learned potential proposed more. The lowest form at the site was taken, which needn't be the lowest in the cell. Where hops were searched, it then settled, step by step, into any lower minimum that it reaches with its electrons kept, either over less than 0.2 eV or, if that minimum is no hop away, by a way no higher than its lowest hop. Values are for the settled form unless they say otherwise. A vacancy lies at that O site of the perfect film which is left over when all O are matched to those by the least movement, so it can move while trapped electrons stay on some of the same metals. An ionised one often settles at another site, and its main level then includes that move. Annealing, which wasn't done, would let an ionised one find lower sites and the glass close up further about it, and so raise its levels. A formation energy has the Fermi level at the conduction edge, counts O from ½O₂ and H from ½H₂ at rest, and has Kumagai and Oba's correction for a charge's images. A level (q/q′) is the Fermi level at which those charges tie. Levels are counted from the same method's conduction edge in the perfect cell, with its atoms at rest, so a negative one is in the gap and a positive one in the band. That edge is at Γ, from a 2×2×2 mesh. Electrons that spread over more than a quarter of the atoms are the band's, and give no value. Atoms' shares and charges, lengths and harmonic wavenumbers are r²SCAN's. A free energy adds the ideal gas and three modes for each atom that comes or goes, and no other change in the film's vibrations or edges. To see whether the glass itself had relaxed, each full shell's form was undone, with any missing O put back in the best of up to 25 holes. A form one hop away wasn't, and may include such a gain. It's the end of one of the lowest few hops, and others may end lower. In, Ga and Zn count as bonded to O within 2.65, 2.35 and 2.5 Å, and to H within 2.45, 2.2 and 2.25. A bond to O is broken or made if it passes that by 0.15 Å on both sides. Coordinates are in Å from the O, the vacant site, the H or the middle of two H.", "film's_making": "The film is modelled by 8 cubic, periodic and stoichiometric cells of 171 atoms, with no surface and no hydrogen of their own. A learned potential cooled each from a melt, at 10 K/ps from 1,900 to 700 K, at no pressure. r²SCAN relaxed the cells to zero pressure, though a cube keeps a shear stress of about 1 GPa, and aged them: it put a vacancy (neutral, and +2) or a proton at each O, or a hydride beside each metal atom, relaxed, undid that and relaxed again, and kept any form that was over 0.04 eV lower with no O–O or metal–metal bond. A wider search can still find lower ones. A sputtered or ALD film isn't made so, and its structure may differ.", "known_errors": "At 34 sites r²SCAN's search was repeated with twice the effort and another seed. Of their 60 forms, 49 kept their energy within 0.05 eV. Seven came out lower, by up to 0.4 eV (about 30% of r²SCAN's gap), and four higher, by up to 0.75. Forms in five compositions were relaxed again in cells eight times as large, in r²SCAN at the lower cutoff and with no new search. Some bare vacancies then gave their electrons to the band, and fell by 0.4 to 1.5 eV (30% of r²SCAN's gap or more), so the small cell can hold forms that a film wouldn't. They were all three neutral ones whose filled level lay within 0.3 eV of the conduction edge, three of 13 from there to 0.7, and seven of nine at +1 within 0.6, but none of 13 deeper forms. With electrons kept at the defect, 39 levels moved by 0.05 eV (root mean square; 4% of that gap), and 81 formation energies by 0.06, but 20 others, in which more than five atoms move over 0.5 Å, by 0.18 (15%). At the same structures, 16 r²SCAN levels differed in VASP by 0.04 eV, and 40 formation energies by 0.07 (root mean squares; 3 and 5% of the gap). From each method's conduction edge, 29 levels lay on average 0.57 eV higher in r²SCAN than in the RPA with G₀W₀'s edge, and 0.40 higher in HSE06 (19 and 14% of G₀W₀'s gap). DD-PBE0's and HISS's differed from the RPA's by 2 and 5% of it (root mean squares), though their gaps are 17% wider. Where the ionised vacancy barely stays at its site, how far it settles depends on the search. ", "lab_check": "We found no measured thermodynamic level or formation energy of this defect in an amorphous film, so those and their trends with composition are unchecked. In crystalline ZnO, each method makes the vacancy deep, with no stable +1 charge, as is observed. Its filled level's depth there was 32% (1.0 eV) less than its absorption peak's energy in HSE06, which misses our bar of 0.8 eV, and 9 to 11% less in DD-PBE0 and HISS. With no bar set, 53 neutral vacancies' filled levels in amorphous InGaZnO₄ were compared with the mean optical depths of states in two sorts of transistor, which were put down to vacancies only by comparison with DFT. On average HSE06's were 17 and 31% too shallow, DD-PBE0's 36 and 13% too deep, and HISS's within 15%. HSE06's gap of amorphous InGaZnO₄ is 21% under measured ones, and DD-PBE0's and HISS's are 8 to 9% over.", "cell": {"atoms": "In36 Ga18 Zn18 O99", "side_Å": 13.07, "film's_density_g/cm³": 6.1}, "site": "cell 1, site 106 (In4), an O that was chosen at random, apart from its cell's others", "that_O_in_the_perfect_film": {"its_metals_(and_how_many_O_each_has)": "In at 2.10 Å (5 O), In at 2.17 Å (6 O), In at 2.19 Å (6 O), In at 2.38 Å (5 O)", "Bader_charge_e": -1.3, "electron's_potential_energy_over_the_mean_at_O_eV": -0.39, "atoms_within_3.5_Å_xyz": "O 0.00 0.00 0.00; In 0.36 2.07 0.07; In -2.07 -0.66 0.12; In 0.93 -1.62 1.14; In 1.05 -0.33 -2.11; O 2.06 -1.65 -0.92; O -1.20 -2.02 1.69; O -1.53 -2.21 -1.22; O 1.79 1.65 -1.70; O -2.74 0.52 -1.59; O -0.96 2.79 -1.34; O -0.67 2.63 1.81; O -0.64 -0.31 -3.35"}, "cell's_gap_eV": {"r²SCAN": 1.39, "HSE06": 2.46, "DD-PBE0": 3.31, "HISS": 3.38, "HSE06, relaxed": 2.52}, "calculated_static_permittivity_in_the_correction": 13.8, "charges": [{"charge": "+2", "starting_structures": "26, of which 4 went to another place or bonding", "film's_change": {"furthest_move": "O by 1.60 Å", "move_over_0.5_Å": "9 O, 2 In, 3 Zn and 2 Ga", "bonds_broken": "2 In–O, 1 Ga–O and 3 Zn–O", "bonds_made": "5 In–O, 2 Ga–O and 4 Zn–O"}, "atoms_within_3.5_Å_xyz": "O -0.93 1.11 1.48; In 0.29 2.09 0.14; In -2.11 -0.55 0.40; O 1.49 1.08 -1.26; O 1.87 -1.73 -0.62; In 1.09 -0.74 -2.29; O -1.54 -1.99 -1.09; O -1.04 -2.02 1.68; In 1.14 -2.14 1.54; O -2.58 0.69 -1.34; O -0.67 -0.23 -3.32; O -0.82 3.02 -1.30; In -1.34 1.67 -2.75", "formation_energy_eV": {"r²SCAN": 3.88, "HSE06": 4.29, "DD-PBE0": 5.1, "HISS": 5.67, "HSE06, relaxed": 4.35}, "of_which_the_images'_correction_in_r²SCAN_eV": 0.28, "a_lower_form_one_hop_away": {"hop": "the vacancy moves", "barrier_in_r²SCAN_eV": 0.43, "formation_energy_eV": {"r²SCAN": 2.73, "HSE06": 3.02, "DD-PBE0": 3.79, "HISS": 4.1, "HSE06, relaxed": 3.07}}}, {"charge": "+1", "starting_structures": "3, of which 2 gave electrons to the conduction band", "trapped_electrons": {"of_the_highest_filled_level": "In with 4 O has 26% (and gains 0.46 e), In with 5 O has 8% (and gains 0.15 e), In with 5 O has 5% (and gains 0.08 e)", "closest_of_those_metals": "In–In at 3.64 Å, against 3.31 in the perfect film"}, "film's_change": {"furthest_move": "In by 0.31 Å"}, "trapped_electrons'_Kohn–Sham_level_eV": {"r²SCAN": -0.77, "HSE06": -1.31, "DD-PBE0": -2.09, "HISS": -1.88, "HSE06, relaxed": -1.34}, "formation_energy_eV": {"r²SCAN": 4.32, "HSE06": 4.43, "DD-PBE0": 4.86, "HISS": 5.33, "HSE06, relaxed": 4.46}, "of_which_the_images'_correction_in_r²SCAN_eV": 0.11}, {"charge": "0", "starting_structures": "30, of which 8 gave electrons to the conduction band", "trapped_electrons": {"of_the_highest_filled_level": "In with 4 O has 20% (and gains 0.69 e), In with 4 O has 13% (and gains 0.45 e)", "closest_of_those_metals": "In–In at 2.98 Å, against 3.65 in the perfect film"}, "film's_change": {"furthest_move": "In by 0.42 Å"}, "atoms_within_3.5_Å_xyz": "In 0.21 1.68 0.16; In -1.86 -0.45 0.11; In 1.00 -1.76 1.28; O 1.90 -1.57 -0.80; In 1.25 -0.41 -2.34; O -1.12 -2.02 1.66; O -1.54 -2.10 -1.17; O 1.84 1.55 -1.79; O -0.79 2.75 -1.34; O -2.72 0.59 -1.63; O -0.69 2.66 1.83; O -0.58 -0.32 -3.33; O 1.97 2.76 0.62", "trapped_electrons'_Kohn–Sham_level_eV": {"r²SCAN": -0.97, "HSE06": -1.61, "DD-PBE0": -2.4, "HISS": -2.19, "HSE06, relaxed": -1.71}, "formation_energy_eV": {"r²SCAN": 3.81, "HSE06": 3.58, "DD-PBE0": 3.63, "HISS": 4.06, "HSE06, relaxed": 3.57}, "a_lower_form_one_hop_away": {"hop": "the vacancy moves", "barrier_in_r²SCAN_eV": 1.06, "formation_energy_eV": {"r²SCAN": 3.23, "HSE06": 2.99, "DD-PBE0": 3.03, "HISS": 3.39, "HSE06, relaxed": 3.0}}}], "level_(+2/0)_from_the_conduction_edge_eV": {"r²SCAN": -0.04, "HSE06": -0.36, "DD-PBE0": -0.74, "HISS": -0.81, "HSE06, relaxed": -0.39}, "that_level_with_the_lower_forms_one_hop_away_eV": {"r²SCAN": 0.25, "HSE06": -0.01, "DD-PBE0": -0.38, "HISS": -0.35, "HSE06, relaxed": -0.04}, "stable_charge_at_the_conduction_edge,_before_any_hop": {"r²SCAN": "0", "HSE06": "0", "DD-PBE0": "0", "HISS": "0", "HSE06, relaxed": "0"}, "those_methods_agree_on_it": true, "levels_with_every_charge_at_the_chosen_site_eV": {"(+2/+1)": {"r²SCAN": 0.43, "HSE06": 0.14, "DD-PBE0": -0.25, "HISS": -0.34, "HSE06, relaxed": 0.11}, "(+1/0)": {"r²SCAN": -0.5, "HSE06": -0.85, "DD-PBE0": -1.23, "HISS": -1.27, "HSE06, relaxed": -0.89}}, "correlation_energy_U_there,_the_second_electron's_level_less_the_first's_eV": {"r²SCAN": -0.93, "HSE06": -0.98, "DD-PBE0": -0.98, "HISS": -0.93, "HSE06, relaxed": -0.99}, "notes": ["In r²SCAN, the other charge is the stable one after that hop."], "note_on_the_runs": "A run of rough relaxations has up to four, with the time of all and the steps of the longest.", "run_times": ["rough r²SCAN relaxations of a search, in our DFT code, 33 runs (170 to 171 atoms): 64 to 695 s each on 8 vCPUs (AMD EPYC, Intel Xeon).", "relaxations with a learned potential, and not DFT, 2 runs (170 atoms): 7 s each on one shared H100.", "r²SCAN relaxation and single point, in our DFT code, 3 runs (170 atoms): 219 to 471 s each on 8 vCPUs (AMD EPYC).", "single points in HSE06, DD-PBE0, HISS, with the search for lower states, in our DFT code, 4 runs (170 to 171 atoms): 39 to 146 s each on one H200.", "HSE06 relaxation and single point, in our DFT code, 4 runs (170 to 171 atoms): 23 to 37 s each on one H200.", "rough r²SCAN relaxations of a search, in our DFT code (170 atoms): 280 s on 4 vCPUs (AMD EPYC).", "the molecule O₂ in each method, in our DFT code (2 atoms): 291 s on 8 vCPUs (AMD EPYC).", "r²SCAN force constants by finite differences, in our DFT code (171 atoms): 213 s on 8 vCPUs (AMD EPYC).", "r²SCAN relaxation and single point, in our DFT code (171 atoms): 13 s on one H200.", "single points in r²SCAN, HSE06, DD-PBE0, HISS, with the search for lower states, in our DFT code (171 atoms): 138 s on one H200.", "single points in HSE06, with the search for lower states, in our DFT code (171 atoms): 36 s on one H200."]}